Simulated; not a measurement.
{"formula": "VRu4Ga3", "space_group": "I4/mmm", "property": "relaxed structure and formation energy", "method": {"name": "r²SCAN", "program": "dft", "known_error": "On alloys and other crystals with few anions or none in our tests, it missed measured formation enthalpies by 0.05 eV per atom and volumes by 1.5% on average. Its competing phases and elements may have used one too. Put on one zero, their energies agreed within 0.13 meV per atom in nine of ten, but about one magnetic run in fifty ended in another state."}, "notes": ["A learned potential took the relaxation's first steps, and DFT finished it. No distortion of lower symmetry was looked for, except any that an order of spins or orbitals brings, so the crystal may be unstable against one.", "The hull is built from a list of measured and predicted phases of these elements, in the same method. Most of those were relaxed by a learned potential and then loosely by DFT, which in a few left the potential's cell as it was.", "In our tests the cohesive energies of 22 transition metals missed by 0.4 eV per atom on average, and a compound carries its elements' errors in proportion.", "The states at the Fermi level are averaged over about 0.1 eV.", "A label such as Ga1 counts that element's sites, in the structure's order.", "The formation energy is relative to bcc V, hcp Ru and α-Ga.", "Our list of phases has no other structure of this formula, so none was compared."], "structure": {"cell": {"a": 4.237, "c": 11.938}, "sites": [["V", "2a", 0, 0, 0], ["Ru", "8g", 0, 0.5, 0.1253], ["Ga", "2b", 0, 0, 0.5], ["Ga", "4e", 0, 0, 0.2496]], "relaxed_in": "r²SCAN", "before_relaxation": {"source": "a calculated one from the Alexandria database", "space_group": "I4/mmm", "cell": {"a": 4.276, "c": 12.056}, "sites": [["V", "2a", 0, 0, 0], ["Ru", "8g", 0, 0.5, 0.1252], ["Ga", "2b", 0, 0, 0.5], ["Ga", "4e", 0, 0, 0.2492]]}}, "values": {"formation_energy_eV_per_atom": -0.449, "energy_above_hull_meV_per_atom": 1, "cohesive_energy_eV_per_atom": 5.25, "band_gap_eV": 0.0, "states_at_fermi_level_per_eV_per_atom": 0.66, "unenhanced_sommerfeld_coefficient_mJ_per_K2_per_mol_of_atoms": 1.56, "density_g_per_cm3": 10.3, "volume_Å3_per_atom": 13.39, "magnetic_order": "none", "dimensions_of_bonding": 3, "is_polar": false, "nearest_neighbours_Å": {"Ru–Ga": 2.59, "V–Ru": 2.59}, "neighbours": {"V": "8 Ru at 2.59 Å and 6 Ga (2 at 2.98 and 4 at 3.00 Å)", "Ru": "6 Ga at 2.59 Å, 2 V at 2.59 Å and 6 Ru (1 at 2.98, 1 at 2.99 and 4 at 3.00 Å)", "Ga1": "8 Ru at 2.59 Å, 2 Ga at 2.99 Å and 4 V at 3.00 Å", "Ga2": "8 Ru at 2.59 Å, 1 V at 2.98 Å and 5 Ga (1 at 2.99 and 4 at 3.00 Å)"}, "lowest_mixture_of_other_formulas": [{"formula": "VRu6Ga5", "space_group": "Immm", "share_of_atoms": 0.75, "formation_energy_eV_per_atom": -0.415, "structure_is_from": "Alexandria"}, {"formula": "Ru2VGa", "space_group": "Fm-3m", "share_of_atoms": 0.25, "formation_energy_eV_per_atom": -0.554, "structure_is_from": "the Materials Project"}], "energy_above_that_mixture_meV_per_atom": 1}, "notes_on_the_results": {"notes": ["The relaxed crystal is itself among the listed phases, one from Alexandria.", "No lower state came from starting with parallel or opposed spins."]}, "run_times": {"relaxation_and_ground_state": ["The learned potential PET-OMat, first guess at the structure, which DFT may not use (8 atoms): 10 s on 4 vCPUs (AMD EPYC).", "r²SCAN single point, 12 runs: from 8 s (8 atoms, 400 k-points, light settings) to 25 s (16 atoms, 196 k-points, spin-polarised, light settings) on 4 vCPUs (AMD EPYC), summing to 3.2 min.", "r²SCAN relaxation (8 atoms, 400 k-points, 5 steps): 18 s on 4 vCPUs (AMD EPYC).", "r²SCAN single point with band energies (8 atoms, 400 k-points, bands at 184 k-points): 18 s on 4 vCPUs (AMD EPYC).", "Together these used 16 vCPU-minutes."]}}